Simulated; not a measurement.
{"formula": "AgCu2Cl6", "space_group": "P-1", "property": "refractive index and optical absorption", "method": {"name": "r²SCAN+rVV10 by independent particles, moved to HSE06's gap, without excitons, local fields, phonons or spin–orbit coupling", "program": "dft", "known_error": "We have no test on magnets, and in our tests on 54 other crystals with direct gaps over 1.2 eV, it missed the refractive index measured below the gap by 3% on average."}, "notes": ["HSE06 can hold up moments and open a false gap in a compound of more than divalent copper that is really a metal.", "The onsets share the error of HSE06's gap. In our tests on 44 magnetic insulators of 3d metals, HSE06 missed the measured gap, mostly an edge of absorption, by 0.7 eV on average, and was usually too wide.", "Coordinates of k are in the reciprocal axes of the conventional cell.", "The remaining notes are on the crystal's structure and ground state.", "r²SCAN binds monovalent Cu in halides too weakly against divalent Cu and the metal, by 0.3 to 0.5 eV for each Cu atom in our tests against measurement. So it makes the real CuCl, CuBr and CuI unstable, and halides with less Cu too stable.", "Without a U, the gap in r²SCAN+rVV10 of a compound with moments on an open d shell can be several times too narrow.", "r²SCAN+rVV10 can choose the wrong magnetic order, or give one to a crystal that really has none."], "caution": "Some of these results are doubtful; see the notes after them.", "values": {"refractive_index_at_long_wavelengths": 2.45, "electronic_permittivity": 6.1, "refractive_index_at_589_nm": 2.76, "refractive_index_at_589_nm_by_polarisation": {"at 62° from b": 3.02, "at 21° from a": 2.57, "at 43° from c": 2.7}, "birefringence_at_long_wavelengths": 0.602, "birefringence_at_589_nm": 0.447, "abbe_number": null, "onset_of_direct_absorption_at_1_per_μm_eV": 1.85, "onset_above_band_gap_eV": 0.75, "onset_of_direct_absorption_at_10_per_μm_eV": 1.9, "direct_absorption_at_589_nm_per_μm": 46, "efficiency_of_an_ideal_solar_cell_0.5_μm_thick_by_direct_absorption_percent": 13.1}, "structure": {"cell": {"a": 5.969, "b": 6.139, "c": 6.282, "alpha": 84.26, "beta": 71.97, "gamma": 64.79}, "sites": [["Ag", "1a", 0, 0, 0], ["Cu", "2i", 0.1699, 0.6624, 0.4876], ["Cl", "2i", 0.0416, 0.4006, 0.7279], ["Cl", "2i", 0.2674, 0.9409, 0.2517], ["Cl", "2i", 0.379, 0.7055, 0.7187]], "relaxed_in": "r²SCAN+rVV10", "starting_structure": "a calculated one from the Alexandria database"}, "ground_state": {"method": "r²SCAN+rVV10", "program": "dft", "energy_above_hull_meV_per_atom": 16, "magnetic_order": "ferromagnetic"}, "notes_on_the_results": {"notes": ["Every transition is moved up by 1.10 eV, which makes the least direct gap 1.85 eV, as in HSE06. The band gap in HSE06 is 1.10 eV, and without a phonon or the flip of a spin nothing is absorbed between the two.", "The transition across r²SCAN+rVV10's least direct gap, at a point near k = (0, 0.44, −0.29), is weak: its Kane energy 2|p|²/m is 0.56 eV, as a mean over polarisations. No transition at that point up to 3.0 eV higher has a mean Kane energy of 1 eV. But absorption is strong just above that gap, so the transition across the least direct gap doesn't describe the edge.", "Some polarisation reaches 1 per μm at 1.85 eV, and at 2.25 eV all of them do, a spread of 0.40 eV. The first polarisation lies at 60° from b and the last at 31° from a, 85° apart.", "Up to 9 eV, the mean ε₂, smoothed by 0.1 eV, has peaks of 14 at 2.0 eV, 4.3 at 3.2 eV and 0.76 at 6.3 eV.", "Light of 589 nm lies above the direct gap, so the index there is the real part of a complex one, which we haven't tested and which can change fast with the wavelength. The mean index doesn't rise from 656 nm to 486, where it is 4.00 and 2.29, so it has no Abbe number.", "The mean indices, the absorption, its onsets and the efficiency are from n and k averaged over the three principal polarisations, whose permittivities are the eigenvalues of the complex tensor. The electronic permittivity is the mean of those eigenvalues in the static limit, and so needn't be the mean index squared. At 589 nm the three polarisations have indices of 2.57, 2.70 and 3.03, and coefficients 4πk/λ of 0.94, 2.1 and 134 per μm. The onsets that are given for single polarisations are for linear ones, which needn't be these. Where the polarisations differ much, a real film or powder can be far from their mean, depending on its grains' size and orientation. Strong transitions at lower photon energies push at least one polarisation's ε₁ near or below zero there. Local fields and those transitions' lifetimes would move and weaken that resonance, so the values at this wavelength are only rough.", "Sunlight (AM1.5G) offers 44.3 mA/cm² above the band gap of 1.10 eV, of which a film 500 nm thick on a mirror, with no reflection at its front, absorbs 18.2 by direct transitions. With only the radiative loss of a perfect absorber with that gap, a film's efficiency would be 13.1%. That is as uncertain as the absorption near the edge.", "The shift exceeds the gap that it corrects, so the strength of the absorption near the edge is uncertain. Where that absorption is strong, the index is uncertain too, even at long wavelengths. In a magnet one shift for all transitions is crude, and those within an ion's own shell, which colour many such crystals, are missing.", "The remaining notes are on the crystal's structure and ground state.", "The crystal's strongest bonds, judged by their lengths, formed layers before its relaxation, and now form a three-dimensional network."]}, "run_times": {"this_property": ["HSE06 single point with band energies (9 atoms, 48 k-points, bands at 9 k-points, spin-polarised): 33 s on 16 vCPUs (AMD EPYC).", "r²SCAN+rVV10 single point with independent-particle optics (9 atoms, 210 k-points, 89 bands, k·p interpolation between the k-points, spin-polarised): 43 s on 16 vCPUs (AMD EPYC).", "r²SCAN+rVV10 single point with independent-particle optics (9 atoms, 210 k-points, 1 k-point for the optics, 14 empty bands, spin-polarised): 49 s on 16 vCPUs (AMD EPYC).", "Together these used 33 vCPU-minutes."]}}